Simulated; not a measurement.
{"material": "amorphous SiO₂/largely crystalline HfO₂ with an oxide layer of 75% In and 25% Ho", "family": "dipole layers between amorphous silica and largely crystalline hafnia", "design": {"dopant": "Ho", "codopant": "In", "share": 75}, "added_cations_1e14_per_cm2": {"Ho": 1.81, "In": 5.44}, "method": "Learned potentials made this structure. NEP89 quenched the two films, and PET-MAD relaxed them, and then, with every mass set to 25 u, melted the middle of the stack at 5000 K, held it at 3200 K for 4.5 ps, cooled it to 1400 K in 9 ps and then to 100 K, and relaxed it. r²SCAN in our DFT code at 500 eV (PAW, Γ point, dipole correction) then relaxed it for up to 12 steps, towards 0.12 eV/Å. Atoms tagged 0 stayed where the potentials put them, and those tagged 2 moved as one body. The undoped stacks' and crystalline oxides' values were calculated beforehand in our DFT code, with the same PAW files. A threshold shift is the vacuum step of a blank, which is the same stack with a layer of HfO₂, less this stack's. The learned potential is poor for open 4f shells, so it melted Y in place of Ho, and only the DFT relaxation tells the two apart. There Ho is trivalent, with its 4f electrons held in the core, so their levels are left out of the gap.", "check_against_measurements": "This method missed its check: for six elements, differences between mean shifts were 0.32 V off, where 0.25 was allowed and predicting no change gives 0.44. That supports a large change's direction, and not its size. The other quantities are unchecked. No measured shift was compared for Ho. No measured shift was compared for In.", "limits": "There is no silicon channel, gate metal or fixed charge, and the layer was put at the interface by hand. The potentials have no explicit long-range electrostatics. PET-MAD's energies favour large dipoles more than r²SCAN's do, so it probably exaggerates differences between layers. The slab's free faces can set its gap. The melt's height is fixed by an assumed volume for each oxide, which the added thickness mostly repeats.", "note": "This is one small glass. Its step scatters from glass to glass by 0.6 to 1.2 V, depending on the layer, so only the mean of many is a prediction. A state's shares are as our DFT code divides it among the atoms, and another division would give other shares.", "caution": "Some of these results are doubtful; see the notes after them.", "zero_of_the_shifts": "The blank only adds HfO₂ to HfO₂, which should shift nothing, yet its vacuum step lies 0.26 ± 0.05 V from that of the stack with no layer, for an unknown cause. So the zero of these shifts is unsure by about that much, and those from the blank were mostly more negative than the measured ones. This layer's mean shift is negative from the blank and positive from the stack with no layer, so the calculation doesn't show which way it moves a threshold.", "threshold_shift_of_all_cells_V": {"mean": -0.193, "standard_error": 0.067, "cells": 126, "mean_from_the_stack_with_no_layer": 0.059}, "r2SCAN": {"vacuum_step_hafnia_less_silica_eV": -1.224, "slab_gap_eV": 3.039, "highest_filled_state_shares": {"O": 0.95, "Si": 0.0, "Hf": 0.01, "In": 0.04, "Ho": 0.0}, "lowest_empty_state_shares": {"O": 0.56, "Si": 0.02, "Hf": 0.04, "In": 0.36, "Ho": 0.02}, "threshold_shift_V": 0.054, "largest_force_left_eV_per_angstrom": 0.378, "dopants": {"Ho": {"effective_coordination_number": 6.29, "oxygen_bond_angstrom": 2.306, "share_of_its_oxygens_on_Si": 0.33, "share_of_its_oxygens_on_Hf": 0.5}, "In": {"effective_coordination_number": 4.4, "oxygen_bond_angstrom": 2.117, "share_of_its_oxygens_on_Si": 0.26, "share_of_its_oxygens_on_Hf": 0.53}}, "Si_O_Si_bridges": 45, "oxygens_on_one_Si": 6, "O_O_bonds": 0}, "structure_from_the_learned_potentials": {"cell_angstrom": [10.5, 10.5, 29.0], "elements": "O O O O O Si Si O O O O O O O Si O O Si O O O Si Si Si Si O O Si O O O Si O Si O O O O O O O Si O O O Si O Si O O Si Si O O Si O Si O O Si Si O O O Si O Si O O Si O Si Hf Hf Hf Hf Hf O O O O Hf O O Hf O Hf Hf Hf O O O O Hf O Hf O O O O O O O O O O O O O O O Hf Hf O Hf O Hf O O O Hf O Hf O O O O Hf O Hf O Hf Hf Hf O O O O O O O O O Hf In O O O O In Ho Ho O O In In O O O In O In O O", "tags": "11101111001111100001111010001011000001101101100001000001001011000110000121212121212221212211122211122221221121121221221211112211111121221221221111111111111111111111", "positions_angstrom": [[3.545, 8.829, 13.192], [2.325, 8.567, 10.799], [2.39, 4.835, 10.08], [6.349, 4.383, 5.776], [6.915, 8.882, 9.377], [2.352, 8.104, 12.345], [3.267, 5.223, 11.476], [6.388, 5.85, 14.995], [3.03, 7.819, 6.128], [0.044, 4.913, 8.506], [10.035, 0.283, 10.091], [8.03, 9.814, 11.559], [0.991, 8.546, 13.141], [7.311, 4.621, 11.304], [4.485, 10.161, 13.249], [4.617, 9.996, 6.296], [5.6, 1.878, 5.782], [1.66, 4.864, 8.562], [2.139, 3.711, 7.53], [2.542, 6.51, 12.236], [7.275, 7.244, 11.424], [7.843, 3.168, 10.752], [2.511, 9.281, 9.375], [7.954, 4.515, 6.04], [6.423, 5.933, 10.78], [3.749, 8.804, 8.477], [10.024, 2.492, 7.462], [2.183, 3.877, 5.909], [6.702, 2.698, 9.761], [4.959, 3.397, 7.855], [0.336, 10.1, 15.264], [9.143, 0.512, 11.465], [3.728, 3.622, 5.479], [8.817, 10.15, 6.176], [9.662, 0.844, 5.444], [1.021, 2.878, 5.314], [1.15, 9.013, 8.475], [4.562, 0.248, 11.732], [6.489, 6.305, 9.194], [2.187, 6.271, 7.967], [3.333, 4.118, 12.626], [3.392, 1.135, 10.947], [5.723, 0.973, 8.255], [9.411, 8.35, 9.861], [2.708, 0.338, 9.698], [6.803, 7.678, 8.327], [1.872, 5.429, 5.501], [10.202, 9.527, 8.958], [5.679, 7.827, 7.158], [4.023, 4.983, 17.939], [5.149, 3.364, 6.228], [10.038, 2.383, 5.834], [9.385, 9.998, 7.677], [8.171, 4.303, 7.655], [5.798, 0.552, 6.672], [4.193, 2.31, 10.146], [9.48, 3.697, 8.404], [8.848, 3.365, 5.294], [10.032, 0.291, 12.812], [4.233, 8.568, 6.963], [7.942, 8.524, 10.605], [9.211, 3.335, 9.92], [7.244, 10.468, 6.293], [8.555, 5.945, 5.523], [9.135, 7.288, 6.243], [4.843, 5.718, 11.135], [5.339, 2.343, 9.02], [8.223, 7.359, 7.602], [0.26, 7.228, 6.42], [1.817, 6.752, 6.456], [8.934, 8.699, 5.441], [10.36, 9.547, 13.786], [1.012, 1.384, 23.27], [5.301, 4.897, 19.567], [3.606, 3.134, 22.185], [0.032, 8.434, 19.587], [8.854, 6.634, 22.162], [6.413, 3.182, 19.762], [2.49, 4.882, 21.89], [1.154, 6.622, 19.565], [7.735, 4.885, 21.877], [2.705, 3.078, 18.256], [4.977, 3.138, 23.658], [7.419, 10.128, 23.695], [6.271, 1.382, 23.281], [3.876, 8.432, 18.052], [3.607, 6.636, 22.182], [7.94, 3.125, 18.211], [8.852, 10.134, 22.161], [2.163, 3.131, 23.706], [9.189, 4.949, 18.206], [3.877, 6.628, 19.99], [5.898, 9.74, 13.944], [6.272, 4.884, 23.278], [10.221, 3.133, 23.637], [1.016, 4.881, 23.272], [9.146, 3.019, 19.921], [9.319, 1.134, 17.931], [3.869, 3.168, 19.945], [5.016, 1.39, 21.7], [5.017, 8.384, 21.698], [7.42, 6.634, 23.693], [2.162, 6.634, 23.699], [3.869, 10.126, 20.043], [7.736, 8.383, 21.874], [10.264, 1.387, 21.68], [9.164, 6.742, 20.041], [3.968, 1.323, 18.049], [10.264, 8.388, 21.682], [8.318, 1.92, 11.708], [9.134, 10.136, 20.015], [6.273, 8.381, 23.277], [7.916, 6.643, 18.38], [7.42, 3.135, 23.695], [1.015, 8.385, 23.27], [6.419, 6.562, 19.827], [3.605, 10.137, 22.181], [4.976, 10.137, 23.653], [4.065, 0.861, 14.338], [2.161, 10.134, 23.702], [2.668, 10.147, 18.419], [1.218, 3.044, 19.74], [5.349, 1.409, 19.57], [6.372, 10.119, 19.75], [10.222, 6.635, 23.636], [4.976, 6.635, 23.658], [3.216, 3.598, 15.834], [5.265, 8.326, 19.574], [2.306, 1.516, 12.037], [2.616, 6.723, 18.138], [1.989, 6.645, 16.227], [0.111, 4.828, 19.555], [8.853, 3.134, 22.162], [0.03, 1.345, 19.567], [2.488, 1.386, 21.887], [10.264, 4.882, 21.684], [1.446, 1.374, 17.788], [2.491, 8.387, 21.889], [5.014, 4.888, 21.699], [1.219, 10.187, 19.838], [10.22, 10.14, 23.635], [7.735, 1.383, 21.884], [9.263, 8.457, 18.029], [7.787, 10.079, 18.234], [5.097, 4.549, 15.996], [8.875, 3.095, 16.326], [9.16, 8.529, 14.23], [6.71, 4.85, 17.823], [10.173, 5.665, 15.042], [6.026, 0.964, 15.428], [7.14, 8.154, 14.972], [10.45, 7.714, 16.069], [8.346, 6.88, 16.375], [1.367, 8.556, 17.914], [2.754, 2.505, 13.79], [1.351, 4.688, 15.65], [6.276, 2.937, 15.535], [1.429, 4.665, 17.882], [0.933, 2.758, 14.826], [10.393, 1.527, 16.098], [6.756, 1.416, 18.026], [8.267, 4.906, 15.466], [6.667, 8.293, 18.054], [7.359, 10.059, 16.188]]}, "structure_after_r2SCAN": {"cell_angstrom": [10.5, 10.5, 29.0], "elements": "O O O O O Si Si O O O O O O O Si O O Si O O O Si Si Si Si O O Si O O O Si O Si O O O O O O O Si O O O Si O Si O O Si Si O O Si O Si O O Si Si O O O Si O Si O O Si O Si Hf Hf Hf Hf Hf O O O O Hf O O Hf O Hf Hf Hf O O O O Hf O Hf O O O O O O O O O O O O O O O Hf Hf O Hf O Hf O O O Hf O Hf O O O O Hf O Hf O Hf Hf Hf O O O O O O O O O Hf In O O O O In Ho Ho O O In In O O O In O In O O", "tags": "11101111001111100001111010001011000001101101100001000001001011000110000121212121212221212211122211122221221121121221221211112211111121221221221111111111111111111111", "positions_angstrom": [[3.746, 8.658, 13.016], [2.376, 8.7, 10.742], [2.43, 4.765, 10.031], [6.349, 4.383, 5.776], [6.924, 8.891, 9.363], [2.478, 8.093, 12.213], [3.285, 5.21, 11.383], [6.733, 5.832, 14.245], [3.03, 7.819, 6.128], [0.044, 4.913, 8.506], [10.047, 0.352, 9.983], [8.043, 9.922, 11.46], [1.15, 8.544, 13.024], [7.36, 4.675, 11.307], [4.675, 9.992, 13.006], [4.617, 9.996, 6.296], [5.6, 1.878, 5.782], [1.66, 4.864, 8.562], [2.139, 3.711, 7.53], [2.533, 6.511, 12.031], [7.275, 7.305, 11.438], [7.856, 3.223, 10.75], [2.512, 9.356, 9.301], [7.954, 4.515, 6.04], [6.451, 5.973, 10.814], [3.749, 8.804, 8.477], [10.024, 2.492, 7.462], [2.183, 3.877, 5.909], [6.758, 2.762, 9.709], [4.959, 3.397, 7.855], [0.463, 10.106, 14.921], [9.154, 0.602, 11.337], [3.728, 3.622, 5.479], [8.817, 10.15, 6.176], [9.662, 0.844, 5.444], [1.021, 2.878, 5.314], [1.15, 9.013, 8.475], [4.612, 0.123, 11.498], [6.492, 6.323, 9.222], [2.187, 6.271, 7.967], [3.186, 4.2, 12.641], [3.466, 1.097, 10.811], [5.723, 0.973, 8.255], [9.427, 8.373, 9.886], [2.74, 0.422, 9.527], [6.803, 7.678, 8.327], [1.872, 5.429, 5.501], [10.202, 9.527, 8.958], [5.679, 7.827, 7.158], [4.483, 5.2, 17.06], [5.149, 3.364, 6.228], [10.038, 2.383, 5.834], [9.385, 9.998, 7.677], [8.171, 4.303, 7.655], [5.798, 0.552, 6.672], [4.282, 2.338, 10.16], [9.48, 3.697, 8.404], [8.848, 3.365, 5.294], [10.166, 0.405, 12.593], [4.233, 8.568, 6.963], [7.949, 8.569, 10.601], [9.228, 3.377, 9.931], [7.244, 10.468, 6.293], [8.555, 5.945, 5.523], [9.135, 7.288, 6.243], [4.876, 5.651, 11.139], [5.391, 2.362, 9.004], [8.223, 7.359, 7.602], [0.26, 7.228, 6.42], [1.817, 6.752, 6.456], [8.934, 8.699, 5.441], [10.461, 9.593, 13.472], [1.373, 1.336, 22.442], [5.619, 4.873, 18.737], [3.967, 3.086, 21.357], [0.385, 8.372, 18.775], [9.216, 6.586, 21.333], [6.745, 3.121, 18.973], [2.851, 4.834, 21.061], [1.504, 6.599, 18.81], [8.096, 4.837, 21.049], [2.954, 2.98, 17.384], [5.338, 3.09, 22.83], [7.78, 10.08, 22.867], [6.632, 1.334, 22.453], [4.204, 8.4, 17.217], [3.968, 6.588, 21.354], [8.243, 3.093, 17.491], [9.214, 10.086, 21.332], [2.524, 3.083, 22.878], [9.542, 4.836, 17.401], [4.214, 6.594, 19.188], [6.154, 9.609, 13.505], [6.633, 4.836, 22.45], [10.582, 3.085, 22.808], [1.377, 4.833, 22.443], [9.489, 2.991, 19.166], [9.547, 1.212, 17.216], [4.207, 3.164, 19.036], [5.377, 1.342, 20.871], [5.378, 8.336, 20.87], [7.781, 6.586, 22.864], [2.523, 6.586, 22.87], [4.206, 10.064, 19.21], [8.097, 8.335, 21.046], [10.624, 1.339, 20.852], [9.521, 6.656, 19.219], [4.245, 1.229, 17.237], [10.625, 8.34, 20.854], [8.326, 1.977, 11.696], [9.48, 10.088, 19.19], [6.634, 8.333, 22.448], [8.269, 6.546, 17.592], [7.781, 3.087, 22.866], [1.376, 8.337, 22.441], [6.755, 6.549, 18.992], [3.966, 10.089, 21.353], [5.337, 10.089, 22.825], [4.276, 0.604, 14.16], [2.522, 10.086, 22.874], [2.968, 10.08, 17.598], [1.53, 3.0, 18.957], [5.629, 1.361, 18.72], [6.703, 10.066, 18.858], [10.583, 6.587, 22.808], [5.337, 6.587, 22.83], [3.562, 3.493, 15.363], [5.58, 8.285, 18.711], [2.412, 1.448, 11.931], [2.94, 6.651, 17.33], [2.33, 6.604, 15.379], [0.478, 4.793, 18.757], [9.214, 3.086, 21.334], [0.368, 1.305, 18.777], [2.849, 1.338, 21.058], [10.625, 4.834, 20.856], [1.716, 1.311, 17.038], [2.852, 8.339, 21.06], [5.375, 4.84, 20.87], [1.557, 10.118, 19.024], [10.581, 10.092, 22.807], [8.096, 1.335, 21.055], [9.56, 8.372, 17.251], [8.17, 10.013, 17.442], [5.498, 4.501, 15.256], [8.859, 3.019, 15.448], [9.297, 8.517, 13.712], [7.029, 4.772, 17.038], [10.516, 5.64, 14.135], [6.433, 0.993, 14.925], [7.351, 8.085, 14.527], [10.779, 7.579, 15.316], [8.74, 6.714, 15.632], [1.679, 8.459, 17.095], [3.135, 2.294, 13.629], [1.827, 4.77, 14.535], [6.21, 2.857, 14.29], [1.847, 4.717, 17.168], [1.22, 2.786, 14.363], [10.471, 1.588, 15.348], [6.967, 1.424, 17.125], [8.638, 4.889, 14.559], [6.986, 8.214, 17.087], [7.904, 10.137, 15.432]]}, "notes_on_the_results": {"known_limit": "Where our DFT code holds a lanthanide's 4f shell in the core, it uses pslibrary's PAW files with an added f projector. That projector was set by agreement with VASP, so a repeat in VASP isn't wholly independent. "}, "run_times": ["melt and quench of 2 cells with the learned potential PET-MAD, 64 runs (164 atoms): 1,989 to 6,169 s each on 4 vCPUs (AMD EPYC, Intel Xeon).", "r²SCAN relaxation in our DFT code, 128 runs (164 atoms): 141 to 1,187 s each on 16 vCPUs (AMD EPYC, Intel Xeon).", "HSE06 single point in our DFT code, 4 runs (164 atoms): 423 to 1,317 s each on 16 vCPUs (AMD EPYC, Intel Xeon)."]}